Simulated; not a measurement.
{"formula": "SmFeO3", "space_group": "Pnma", "property": "relaxed structure and ground state", "method": {"name": "PBE+U (U = 3.5 eV on Fe)", "program": "our DFT code", "in_general": "The crystal is relaxed with density functional theory in our DFT code, a plane-wave PAW code, using PBE+U, with spin. That is PBE, a GGA functional, with Dudarev's U of 2.4 eV on V, 2.8 eV on Cr, 3.9 eV on Mn, 3.5 eV on Fe, 3.32 eV on Co, 6.2 eV on Ni, 4.38 eV on Mo and 6.2 eV on W. DFT starts from a learned potential's guess (PET-MAD or PET-OMat) where that lies near the starting structure, and from the starting structure too where the guess goes far. A few collinear magnetic orders are tried wherever a moment survives, and the relaxation keeps the starting symmetry unless such an order, or an order of the orbitals, lowers it. All this is at 0 K, for perfectly ordered crystals, without zero-point energy, spin–orbit coupling or long-range dispersion forces. Each U acts on the metal's d orbitals, made orthogonal to its neighbours' orbitals. The values are those that Wang et al. use (2021, Sci. Rep. 11, 15496), but we refitted V's, Cr's and Fe's to measured enthalpies, since theirs act on other orbitals and are too strong on these. With a U the d electrons can settle in several states. So where a magnetic ion's electrons have a choice of orbitals, or a magnet has little or no gap, our DFT code searches for the lowest state within the cell. Where its orbitals have less symmetry than the crystal, the atoms are free to follow.", "caveats": ["Sm's empty 4f level may really lie below the conduction band, and narrow the gap.", "Holding 4f in the core leaves false steps in formation energy. Beyond La's own error against measurement, our sesquioxides in plain PBE are bound too weakly by 0.5 eV for each Pr, 0.3 for Nd and 0.2 for Sm or Lu, while Gd to Tm lie within 0.1.", "The steps are smaller in halides and alloys. The energy above competing phases mostly cancels these steps. A frozen 4f shell overstates the lanthanides' contraction. In our r²SCAN tests against measured cells, insulators' volumes were typically 2% too large with Pr or Nd and 1 to 2% too small with Dy to Tm, against 0.5% too large with Y, La or Lu.", "The reference energies of O₂, F₂, Cl₂ and each metal with a U, and most values of U, were fitted to measured formation enthalpies, which may have included this crystal's.", "Our PAW files hold the 4f electrons of Sm in the core, as those of a trivalent ion, so its 4f moments and levels are left out unless a method treats that shell by name."]}, "notes": ["Sm is calculated as trivalent, with its 4f electrons held in the core, so their moment and levels are left out. Its PAW file is pslibrary's, regenerated by Quantum ESPRESSO 7.5's atomic code with an added f projector that was set by agreement with VASP."], "values": {"volume_Å3_per_atom": 12.01, "density_g_per_cm3": 7.03, "formation_energy_eV_per_atom": -2.741, "band_gap_eV": 2.09, "least_direct_gap_eV": 2.09, "magnetic_order_without_4f_moments": "antiferromagnetic", "net_spin_moment_without_4f_moments_μB_per_formula_unit": 0.0, "largest_atomic_spin_moment_without_4f_moments_μB": 3.83}, "structure": {"cell": {"a": 5.691, "b": 7.785, "c": 5.422}, "sites": [["Sm", "4c", 0.0634, 0.25, 0.5171], ["Fe", "4a", 0, 0, 0], ["O", "4c", 0.4669, 0.25, 0.3983], ["O", "8d", 0.2001, 0.5532, 0.3007]], "relaxed_in": "PBE+U (U = 3.5 eV on Fe)", "starting_structure": "a measured one from the Crystallography Open Database", "before_relaxation": {"space_group": "Pnma", "cell": {"a": 5.592, "b": 7.706, "c": 5.398}, "sites": [["Sm", "4c", 0.0555, 0.25, 0.5147], ["Fe", "4a", 0, 0, 0], ["O", "4c", 0.474, 0.25, 0.408], ["O", "8d", 0.199, 0.545, 0.303]]}}, "measured": ["Measured at an unlisted temperature: a = 5.592 Å, b = 7.706 Å and c = 5.398 Å (Sangaletti et al., Journal of the European Ceramic Society 21, 719, 2001; COD 1526441). The relaxed volume is 3.3% larger. In the measured cell, the relaxed fractional coordinates put every atom within 0.07 Å of its measured place."], "notes_on_the_results": {"notes": ["Relaxed SmFeO₃: space group Pnma, 20 atoms in the primitive cell, 12.01 Å³ per atom, 7.03 g/cm³", "Neighbours: Sm has 8 O at 2.32 to 2.75 Å [1 more O at 3.22 Å]. Fe has 6 O (4 at 2.03 and 2 at 2.06 Å) [FeO₆ octahedron]. O1 has 2 Fe at 2.03 Å (147° apart) and 2 Sm at 2.32 and 2.38 Å. O2 has 2 Fe at 2.03 and 2.06 Å (148° apart) and 3 Sm (1 at 2.36, 1 at 2.55 and 1 at 2.75 Å). The shortest Sm–Fe distance is 3.16 Å, Sm–Sm 3.80 Å and Fe–Fe 3.89 Å.", "Formation energy: −2.741 eV per atom, from rhombohedral Sm (space group R-3m), Fe's fitted energy and O₂'s fitted energy.", "Holding 4f in the core leaves false steps in formation energy. Beyond La's own error against measurement, our sesquioxides in plain PBE are bound too weakly by 0.5 eV for each Pr, 0.3 for Nd and 0.2 for Sm or Lu, while Gd to Tm lie within 0.1. The steps are smaller in halides and alloys. The energy above competing phases mostly cancels these steps. A frozen 4f shell overstates the lanthanides' contraction. In our r²SCAN tests against measured cells, insulators' volumes were typically 2% too large with Pr or Nd and 1 to 2% too small with Dy to Tm, against 0.5% too large with Y, La or Lu. Sm's empty 4f level may really lie below the conduction band, and narrow the gap.", "Magnetism: antiferromagnetic, with no net moment. Spins are opposed in all of the Fe–Fe pairs at 3.89 Å and in all at 3.93 Å. The spins form alternating (110) layers, 2.3 Å apart. The pairs that O bridges at over 140° are Fe–O–Fe at 3.89 Å (147°) and 3.93 Å (148°), all opposed. The moments within atomic spheres, whose radii are about 0.4 of each atom's shortest bond and so grow with it, are Fe ±3.83 μB. Sm's 4f moment is left out, since its 4f electrons are held in the core.", "This is the lowest state found from 18 collinear starts. On the structure relaxed from parallel spins, rougher runs with fewer k-points give the states these energies in meV per Fe, by the share of Fe–Fe pairs that are opposed: this order (all at 3.90 Å, all at 3.94 Å and none at 5.44 Å), −242; half at 3.90 Å, all at 3.94 Å and none at 5.44 Å, −209; none at 3.90 Å, all at 3.94 Å and none at 5.44 Å, −174; all at 3.90 Å, half at 3.94 Å and none at 5.44 Å, −171; parallel, 0. With each relaxed and with the full k-points, this state lies 249 meV per Fe below parallel spins. The list leaves out further states, from −170 up.", "Occupations of the d shells' natural orbitals, out of 1 for each spin, with U = 3.5 eV on Fe: Fe, majority 1.00 × 3, 0.99, 0.98 and minority 0.31, 0.30, 0.11, 0.10, 0.09.", "Band gap (PBE+U): 2.09 eV, direct, at the zone-boundary point k = (0, 0.5, 0.5). Here k is in the reciprocal axes of the conventional cell."]}, "run_times": {"this_calculation": ["Our DFT code, PBE+U single point, 13 runs: from 15 s (20 atoms, 36 k-points, spin-polarised) to 86 s (40 atoms, 32 k-points, spin-polarised, light settings) on 4 vCPUs (AMD EPYC), summing to 9.7 min.", "Our DFT code, PBE+U single point, 12 runs (spin-polarised): from 14 s (20 atoms, 72 k-points, light settings) to 38 s (40 atoms, 32 k-points, light settings) on 16 vCPUs, summing to 5.4 min.", "Our DFT code, PBE+U relaxation, 3 runs (20 atoms, spin-polarised): from 31 s (36 k-points, 6 steps) to 5.8 min (36 k-points, 8 steps) on 16 vCPUs, summing to 7.6 min.", "Our DFT code, PBE+U search for the lowest filling of the orbitals (20 atoms, 18 k-points, spin-polarised, light settings): 38 s on 4 vCPUs (AMD EPYC).", "Our DFT code, PBE+U relaxation, with its SCF unconverged (20 atoms, 36 k-points, spin-polarised, 2 steps): 2.5 min on 4 vCPUs (AMD EPYC).", "Our DFT code, PBE+U single point with band energies, 3 runs (20 atoms, 180 k-points, spin-polarised): from 12 s (bands at 10 k-points) to 72 s (bands at 93 k-points) on 16 vCPUs, summing to 2.0 min.", "Together these used 4.8 vCPU-hours."]}}